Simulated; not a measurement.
{"step": "RhH(CO)4* + H* → Rh(CO)4* + H2*", "covered_by": "H*, 10 in the cell, or 9.9 a nm²", "face": "Rh(111)", "about": "Part of a network of reactions for the thermal atomic layer deposition of Rh on itself. The slab was cut from the crystal at rev-vdW-DF2's lattice (a = 3.811 Å), and is 6.6 Å thick, with its lowest 50% of atoms held. In rev-vdW-DF2's tests of this slab with Cl, CO and an adatom, a finer k-mesh than the energies' moved an energy of adsorption by up to 0.01 eV (0.6%), a wider cell (where the site was the same) by 0.04 eV (2.1%), and more held layers by 0.06 eV (3.0%), where the percentages are of those energies' mean size. The clean slab has no moment in rev-vdW-DF2, but r²SCAN+rVV10 has a magnetic state that is 3 meV an atom lower, which isn't used.", "method": "Plane-wave PAW DFT in our DFT code. rev-vdW-DF2 made the structures and vibrations, from starts that learned potentials proposed, and r²SCAN+rVV10, optB88-vdW and RPBE are single points on those structures. optB88-vdW is close kin to rev-vdW-DF2, so their agreement shows little. RPBE has no dispersion, so it binds large fragments too weakly, to the slab and to each other. A star marks what is adsorbed. Energies are electronic, with no zero-point energy unless they say so. PET-MAD ran with D3 dispersion. The slab is Rh64, with its lowest 32 atoms held, in a cell of 1.01 nm² by 25 Å, with a dipole correction. Its k-mesh is 2×2 shifted for structures and 3×3 shifted for energies, which are extrapolated from a Gaussian smearing of 0.2 eV. Each energy had a search for lower electronic states. rev-vdW-DF2's also tested for a magnet, and the other methods have spin only where it found one. In a bond or a structure the slab's atoms are marked (s) and the layer's (l), and z is from the slab's highest atom under the layer alone. Atoms count as bonded within 1.22 times the sum of their covalent radii plus 0.1 Å, and hollows of different stacking aren't told apart. Wavenumbers are with the slab held still, so by the reduced mass the stretch of a bond to one of its atoms is too low, by up to about half where that atom is much the lighter. The layer is held still too, so the stretch of a heavy atom's bond to one of its light atoms can be several times too low. The layer's copies are spectators, and whatever the equation names is added to them. Every structure has that same count, which stay whole on the slab but are arranged anew, and its energy is taken against the layer alone, as its own search arranged it, which needn't be the lowest way. What is added can squeeze the spectators into the rest of a small cell, which can cost more than on a wide face at this coverage. Only a metal atom that is added, bare or in a complex, may bond to spectators, and not if one of its ligands is their like. Any other bond to one counts as another species, and so as another step. Whether such a layer would form, or last at a process's temperature, isn't tested here. Each reactant and product is at its lowest found, in a cell of its own with the whole layer. But RhH(CO)4* was sought by landing the free molecule, so a lower form may lie behind a barrier. A path may pass through such a form, and the values still count from the given one.", "the_layer_alone_in_rev-vdW-DF2": {"copies_by_their_bonds": {"H to 3 Rh": 10}}, "search": "The learned potential PET-MAD began 18 scans and 40 guesses with the bonds half made, and refined the lowest. DFT tried 2 of its lowest paths, and a lower one may exist. Moves between sites, of the spectators too, are taken to be faster than the step.", "known_errors": ["Against 15 barriers of small molecules on Ru, Rh, Ir and NiAl, derived from measurements (three are those of functionals that match molecular beams, one of them RPBE), the mean absolute error was 0.41 eV (46% of the mean size) in rev-vdW-DF2, 0.50 (55%) in r²SCAN+rVV10, 0.35 (39%) in optB88-vdW and 0.16 (18%) in RPBE. On average rev-vdW-DF2 put the 7 from the gas 0.56 eV (77%) too low, the 5 splittings on the surface 0.29 eV (31%) too low and the 3 recombinations 0.28 eV (22%) too high. In rev-vdW-DF2, 29 differences between them of over 0.2 eV (0.87 on average) were 58% off, and 86% had the right sign. So rev-vdW-DF2 missed our pass mark (0.2 eV and 25%, with differences under 50% off and 85% right in sign). RPBE met it. Trends between faces are barely tested. No measured case had a halogen, a precursor or a large ligand, or was on Mo or a silicide.", "In all 26 whole reactions that were checked against tabulated enthalpies (of metal halides, carbonyls and RuO₄), all four methods put the way from the gaseous precursor to the film too far uphill, by a mean 1.6 to 1.9 eV a molecule (47% to 57% of the mean size). Their spread doesn't show this error, and how it's shared among the steps is unknown.", "That check is of clean faces. Among spectators only two values were checked, water's binding among O on Ru and CO's barrier to burning among O on Rh (with 0.44 of a layer, against the measured 0.5), and the mean absolute error was 0.18 eV (20% of the mean size) in rev-vdW-DF2, 0.33 (37%) in r²SCAN+rVV10, 0.18 (21%) in optB88-vdW and 0.27 (30%) in RPBE. These are too few for a pass.", "A lower arrangement may exist. A fragment that is no step's reactant has seldom had such a start.", "Of 161 random states and tops on covered faces, a search twice as long from another seed found one lower by over 0.1 eV for 29 (18%), by 1.12 eV at most, and only a higher one for 25. It found one for 1 of the 2 that had none.", "In 14 random cases with no spin in the narrower cells, VASP's r²SCAN+rVV10 gave the saddles' heights over their two ends within 0.008 eV of this program's on average (1.0% of their mean size), and 0.04 eV at worst."], "outcome": "On the lowest proposed path DFT couldn't converge this step's saddle, so the barrier is only an estimate, which may be too high or too low. The top is no stationary point: DFT relaxed it with its reacting coordinates held where PET-MAD's path was highest, and with springs on any other bond within the adsorbate that was about to part. ", "in_rev-vdW-DF2": {"apart": {"RhH(CO)4*": "Rh to 4 Rh; C to 1 Rh (×3); H to 1 Rh", "H*": "H to 3 Rh"}, "at_the_top": {"bonds_to_the_slab_Å": {"Rh1–Rh(s)": [2.59, 2.75, 2.98, 3.07], "C2–Rh(s)": [2.01], "C4–Rh(s)": [1.89], "C8–Rh(s)": [1.92], "H11–Rh(s)": [1.68]}, "own_bonds_Å": {"Rh1–C2": 2.1, "C2–O3": 1.17, "Rh1–C4": 2.4, "C4–O5": 1.17, "Rh1–C6": 1.89, "C6–O7": 1.15, "Rh1–C8": 2.31, "C8–O9": 1.17, "Rh1–H10": 1.59}, "bader_charge_e": -0.31, "bader_charges_e": {"Rh1": 0.41, "C2": 0.87, "O3": -1.08, "C4": 0.88, "O5": -1.09, "C6": 1.05, "O7": -1.08, "C8": 0.88, "O9": -1.08}, "work_function_eV": {"the_layer_alone": 5.47, "with_it": 5.79}, "wavenumbers_cm-1": "397i 33i 46 53 62 63 67 77 107 133 165 228 250 263 341 371 384 392 395 403 423 437 448 472 488 617 677 1392 1821 1864 1877 1915 2061", "to_the_nearest_spectators_Å": ["C2–H(l) 2.35", "C8–H(l) 2.45", "H11–H(l) 2.59"]}}, "doubts": ["Some of these results are doubtful; see the notes after them."], "notes_on_the_results": {"doubts": ["In rev-vdW-DF2 2 of 5 starts of RhH(CO)4* didn't stay as they were. The lowest of those became RhH(CO)3* + CO*, 0.19 eV below the given state, which may be short-lived.", "On PET-MAD 24 of 56 starts of RhH(CO)4* broke up, so it may split where it reaches the slab, as most of those starts put it in a ready hole in the layer. Its state is only the lowest that stayed whole.", "RhH(CO)4* on the clean face is 0.26 eV higher in rev-vdW-DF2 in the lowest pose found with no bond past the usual limit.", "In rev-vdW-DF2 3 of 5 starts of RhH(CO)4* on the clean face didn't stay as they were. The lowest of those became RhH(CO)3* + CO*, 0.46 eV below the given state, which may be short-lived.", "On PET-MAD 87 of 112 starts of RhH(CO)4* on the clean face broke up, so it may split as it lands. Its state is only the lowest that stayed whole."]}, "run_times": ["a search for a fragment's layers with the learned potential PET-MAD (88 atoms): 686 s on 16 vCPUs (AMD EPYC).", "anneals by molecular dynamics, and relaxations with a learned potential, and not DFT (74 atoms): 103 s on one shared H100.", "relaxations with a learned potential, and not DFT (74 atoms): 1 s on one shared H100.", "rev-vdW-DF2 relaxation of a slab in our DFT code, 5 runs (74 atoms): 26 to 130 s each on 16 vCPUs (AMD EPYC, Intel Xeon).", "rev-vdW-DF2 single point on a slab in our DFT code, with a search for lower electronic states, 4 runs (74 to 85 atoms): 24 to 1,166 s each on 16 vCPUs (AMD EPYC, Intel Xeon).", "a search for a fragment's poses with the learned potential PET-MAD (74 atoms): 1,387 s on 16 vCPUs (AMD EPYC).", "a search for a step's saddles with the learned potential PET-MAD, 2 runs (75 to 85 atoms): 1,599 to 1,853 s each on 16 vCPUs (AMD EPYC, Intel Xeon).", "a search for a fragment's poses among spectators with the learned potential PET-MAD (84 atoms): 990 s on 16 vCPUs (Intel Xeon).", "rev-vdW-DF2 search for a saddle and its ends in our DFT code, with the learned potential PET-MAD choosing the steps (85 atoms): 2,758 s on 16 vCPUs (AMD EPYC).", "r²SCAN+rVV10 single point on a slab in our DFT code, with a search for lower electronic states, 2 runs (74 to 85 atoms): 174 to 272 s each on 16 vCPUs (AMD EPYC, Intel Xeon).", "optB88-vdW single point on a slab in our DFT code, with a search for lower electronic states, 2 runs (74 to 85 atoms): 48 to 91 s each on 16 vCPUs (AMD EPYC, Intel Xeon).", "RPBE single point on a slab in our DFT code, with a search for lower electronic states, 2 runs (74 to 85 atoms): 57 to 86 s each on 16 vCPUs (AMD EPYC, Intel Xeon).", "rev-vdW-DF2 force constants of an adsorbate by finite differences in our DFT code, 2 runs (85 atoms): 979 to 987 s each on 16 vCPUs (AMD EPYC, Intel Xeon)."]}